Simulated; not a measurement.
{"formula": "NiAu6", "space_group": "C2/m", "property": "magnetic moments under pressure", "method": {"name": "r²SCAN, from cells of slightly less and more volume with the shape and atoms relaxed, at 0 K", "program": "dft", "known_error": "In our tests of r²SCAN on three strongly magnetic metals, the net moment's fall with pressure was within 12% of the measured one in two of them, but three times too small in YFe₂, and in 29 crystals whose d ln m/d ln V was 1 or more, another meta-GGA found no magnetic order in half, and typically differed by a factor of two in the rest."}, "notes": ["The values leave out spin–orbit coupling.", "The remaining notes are on the crystal's structure and ground state.", "r²SCAN can give a metal moments that are too large, or that the real one lacks, and can choose the wrong order."], "caution": "Some of these results are doubtful; see the notes after them.", "structure": {"cell": {"a": 7.5, "b": 4.848, "c": 7.425, "beta": 119.41}, "sites": [["Ni", "2a", 0, 0, 0], ["Au", "4i", 0.1368, 0, 0.4163], ["Au", "4i", 0.29, 0, 0.863], ["Au", "4i", 0.421, 0, 0.2805]], "relaxed_in": "r²SCAN", "starting_structure": "a calculated one from the Alexandria database"}, "values": {"log_moment_slope_with_log_volume": null, "hydrostatic_bulk_modulus_GPa": 132}, "ground_state": {"method": "r²SCAN", "program": "dft", "energy_above_hull_meV_per_atom": 78, "magnetic_order": "antiferromagnetic"}, "notes_on_the_results": {"notes": ["With 2% less and more volume (steps of 0.02 in ln V), and the shape and atoms relaxed, in the same magnetic order, the pressure changes by +2.67 and −2.60 GPa, which is a bulk modulus of 132 GPa. Each 1% of volume changes a by 0.25%, b by 0.50% and c by 0.42%, and the angles too.", "The integral of the spin density's size, which is 0.13 μB per atom, changes by −37.52% when squeezed and by +10.99% when stretched. Those make no single slope, as where the spin state changes. The squeezed side alone gives a d ln m/d ln V of 18.76 and the stretched side 5.49, and neither counts as a result.", "In this method a strain lowers the structure's energy, so it is mechanically unstable, and these results are for it with its symmetry kept.", "The remaining notes are on the crystal's structure and ground state.", "The crystal's relaxation began in space group R-3m with 7 atoms in the primitive cell, and didn't keep that symmetry.", "Against the structure on which the magnetic orders were first compared, the lowest one's relaxation strains the crystal by up to 12.2% and shifts atoms by up to 0.05 Å."]}, "run_times": {"this_property": ["r²SCAN relaxation in a fixed cell, 11 runs (14 atoms, 384 k-points, spin-polarised): from 56 s (2 steps) to 11 min (4 steps) on 16 vCPUs, summing to 28 min."]}}